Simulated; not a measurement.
{"property": "XPS core-level shifts at a defect", "host": "crystalline InGaZnO₄, with Ga and Zn ordered in rows", "formula": "InGaZnO4", "space_group": "P2/m", "defect": "Li on a site of Zn next to Mg on a site of Zn", "symbol": "Li_Zn–Mg_Zn(-1)", "charge": -1, "series": ["Core-level shifts of Li in crystalline InGaZnO₄, with Ga and Zn ordered in rows", "Core-level shifts of Mg in crystalline InGaZnO₄, with Ga and Zn ordered in rows", "Core-level shifts of the host's atoms around a guest on a site of Zn next to Mg on a site of Zn in crystalline InGaZnO₄, with Ga and Zn ordered in rows"], "method": "Every value is calculated by DFT, and not measured, in the plane-wave PAW program VASP 6.6.1. The cell has 168 sites, on a lattice from r²SCAN in our DFT code, with one mean-value k-point, a cutoff of 410 eV, a finer grid for the density than usual and the PAW files Ga_d_GW, In_d, Li_GW, Mg_GW, O and Zn. The start is the lowest state of this charge in an earlier search of many sites, shapes and spins, in r²SCAN and HSE06. Its relaxation is in the meta-GGA r²SCAN, as a closed shell. That state's bonds, charges and core levels are used to choose at most three atoms, within 5.5 Å of the defect. On that structure, r²SCAN, the screened hybrid HSE06 and the GGA PBEsol give each one's binding energy as the difference of two total energies (ΔSCF), without and with a whole core hole. Its electron leaves the cell, the valence electrons relax, and the atoms and the other core electrons are held. The hole has no spin, and there is no spin–orbit coupling. Such an energy holds a constant of the PAW file, so only its shift is given, from a reference in the same supercell. Our own code aligns each cell with the perfect one by its far atoms' core levels, and takes out the potential of a charged defect's images, as Kumagai and Oba's point charges (Phys. Rev. B 89, 195205) in the crystal's calculated static permittivity. Bader charges are from critic2, with the smooth valence density summed in the whole density's basins, so they can differ from all-electron ones. The warm-ups start from neutral atoms' density, which in a charged cell draws a harmless warning from VASP's mixer (BRMIX).", "definitions": "A positive shift is to a higher binding energy. It's that between two peaks of one sample, with one Fermi level, in the limit of few defects. A defect that moves the Fermi level also moves all the peaks together, which isn't counted. A charged defect's own potential is counted, with no screening by free carriers or by a nearby defect of the other sign. The initial-state part is from the Kohn–Sham core level in the ground state, and the screening part is the rest, which is negative where the electrons screen the hole better than at the reference. The final state is the one that an SCF with a closed shell reached, and there are no satellites, widths or intensities. Few atoms lie beside a dilute defect, so a shift doesn't show that its peak could be seen. A small v is a vacancy.", "lab_check": "This method missed its lab check, whose mark was a mean miss of 25%. On 36 shifts of a host's atom with one or two known bonds changed, r²SCAN's mean miss was 0.63 eV, or 56% of the measured shifts' mean size (59% in HSE06 and 52% in PBEsol). Of the 34 that were measured at 0.3 eV or more, it gave 33 the right sign and 1 almost no shift, but it gave the smaller shift of Si–H in silicon the wrong sign. All are lines of O, C, Si, Ge or As, so no metal's line was checked, and none was measured at a lone defect in a bulk crystal. They are of the same bond at a surface, at an interface or in a film, where its strain, screening and charge differ. Our shift was too large in 13 of the 14 where our defect was charged (mostly O–H), and too small in 15 of the 22 where it was neutral. On 6 shifts between two forms of a guest, mostly in heavily doped or implanted samples, r²SCAN's mean miss was 2.55 eV (89%), with every sign right. Most of that miss is from two shifts in SiO₂ between forms of opposite charge, which it made about 2.5 times too large.", "known_error": "In our tests in r²SCAN, a cell about twice as large moved 35 shifts at 16 charged defects by a mean 0.02 eV (1.5% of their mean size) and at most 0.08, and 12 shifts at 6 neutral ones by a mean 0.04 eV (6%) and at most 0.15, at a deep defect in silicon. A cutoff of 600 eV with harder PAW files for the light elements moved 20 shifts by a mean 0.01 eV (0.7%). Like atoms' core levels in the perfect cells differ by up to 0.04 eV, and mostly by under 0.01, so a shift of under 0.1 eV means little. Searching 61 defects again, with three times the random moves, found a lower state at 7 of their 183 stable charges (4%).", "notes": ["In our test on one pair of gas molecules, the frozen core of this PAW file for Mg made the Mg 2p shift 13% larger than all-electron ΔSCF's in PySCF."], "lines": [{"line": "Li 1s", "atom": "Li1", "which": "the defect's own Li", "neighbours_in_r²SCAN": "5 O at 1.95 to 2.45 Å", "Bader_charge_in_r²SCAN_e": 0.86, "against": "the line of Li_Zn(-1) in the same crystal", "shift_eV": {"r²SCAN": 0.03, "HSE06": 0.03, "PBEsol": 0.02}, "agreement_between_methods": "The three methods agree that it's within 0.1 eV of zero. They span 0.01 eV.", "parts_in_r²SCAN_eV": {"initial_state": 0.03, "screening": 0.0}, "alignment_and_images_included_in_r²SCAN_eV": 0.01, "reference_sites_in_r²SCAN": [{"neighbours": "5 O at 1.95 to 2.45 Å", "Bader_charge_e": 0.86}]}, {"line": "Mg 2p", "atom": "Mg2", "which": "the defect's own Mg", "neighbours_in_r²SCAN": "5 O at 1.96 to 2.15 Å", "Bader_charge_in_r²SCAN_e": 1.67, "against": "the line of Mg_Zn(0) in the same crystal", "shift_eV": {"r²SCAN": -0.45, "HSE06": -0.47, "PBEsol": -0.44}, "agreement_between_methods": "The three methods agree on the sign. They span 0.03 eV, or 7% of their mean size.", "parts_in_r²SCAN_eV": {"initial_state": -0.46, "screening": 0.01}, "alignment_and_images_included_in_r²SCAN_eV": -0.32, "reference_sites_in_r²SCAN": [{"neighbours": "5 O at 1.97 to 2.21 Å", "Bader_charge_e": 1.67}]}, {"line": "O 1s", "atom": "O10", "which": "the O whose bonds the defect changes most, or one of several such, which is on or near a site of its own, 2.0 Å from the nearest part of the defect", "neighbours_in_r²SCAN": "2 Ga at 1.87 Å, 1 Li at 2.03 Å and 1 Mg at 2.15 Å", "Bader_charge_in_r²SCAN_e": -1.37, "against": "the line of O on the same kind of site in the perfect crystal", "shift_eV": {"r²SCAN": -0.62, "HSE06": -0.64, "PBEsol": -0.62}, "shift_from_the_mean_line_of_all_its_sites_eV": {"r²SCAN": -0.36, "HSE06": -0.37, "PBEsol": -0.36}, "agreement_between_methods": "The three methods agree on the sign. They span 0.02 eV, or 3% of their mean size.", "parts_in_r²SCAN_eV": {"initial_state": -0.85, "screening": 0.23}, "alignment_and_images_included_in_r²SCAN_eV": -0.31, "reference_sites_in_r²SCAN": [{"share": 0.25, "neighbours": "2 Ga at 1.88 to 2.15 Å and 2 Zn at 1.97 to 1.98 Å", "Bader_charge_e": -1.3, "shift_from_the_mean_eV": 0.07}, {"is_this_atom's": true, "share": 0.25, "neighbours": "2 Ga at 1.89 to 1.90 Å and 2 Zn at 1.99 to 2.34 Å", "Bader_charge_e": -1.3, "shift_from_the_mean_eV": 0.27}, {"share": 0.25, "neighbours": "1 Zn at 1.98 Å and 3 In at 2.15 to 2.17 Å", "Bader_charge_e": -1.28, "shift_from_the_mean_eV": -0.24}, {"share": 0.25, "neighbours": "1 Ga at 1.94 Å and 3 In at 2.21 to 2.23 Å", "Bader_charge_e": -1.3, "shift_from_the_mean_eV": -0.1}]}], "structure_in_r²SCAN": {"shape": "One Li lies on a 5-fold site of Zn, with 5 O at 1.95 to 2.45 Å. One Mg lies on a 5-fold site of Zn, with 5 O at 1.96 to 2.15 Å. Those two atoms are 3.15 Å apart.", "largest_force_eV_per_Å": 0.03, "triplet_above_the_closed_shell_at_this_structure_and_k_point_eV": 2.66, "nearest_and_most_shifted_atoms": {"columns": "atom, x, y and z (Å from the defect's middle), Bader charge (e), and initial-state shift (eV; Ga 2p, Li 1s, Mg 2p, O 1s and Zn 2p) from its own site in the perfect crystal, or for one of the defect's own atoms from its reference", "rows": ["Li1 0.818 0.473 -1.259 +0.86 +0.03", "Mg2 -0.818 -0.473 1.259 +1.67 -0.46", "O3 0.780 0.448 -3.206 -1.29 -0.79", "O4 0.877 0.505 1.194 -1.38 -0.97", "O5 -2.547 0.444 1.016 -1.38 -0.61", "O6 -0.891 -2.428 1.014 -1.38 -0.60", "O7 0.875 2.401 -0.817 -1.33 -0.81", "O8 2.518 -0.441 -0.818 -1.33 -0.81", "O9 -0.823 -0.476 3.280 -1.34 -0.54", "O10 -0.915 -0.527 -0.892 -1.37 -0.85", "Ga11 -0.870 -2.381 -1.161 +1.92 -0.36", "Ga12 -2.498 0.439 -1.164 +1.92 -0.36", "Ga13 0.858 2.377 1.237 +1.93 -0.50", "Ga14 2.489 -0.447 1.235 +1.93 -0.50", "Zn15 2.444 -2.347 -1.230 +1.32 -0.34", "Zn16 -0.813 3.292 -1.225 +1.32 -0.34"]}, "references": {"Li_Zn(-1)": "One Li lies on a 5-fold site of Zn, with 5 O at 1.95 to 2.45 Å.", "Mg_Zn(0)": "One Mg lies on a 5-fold site of Zn, with 5 O at 1.97 to 2.21 Å."}, "primitive_cell_Å": ["6.6346 0.0248 0.0275", "-1.6479 2.8543 0.0000", "1.6985 0.9806 8.6074"], "supercell_matrix": [[-2, -3, 1], [0, 3, -1], [-1, -3, -1]], "nearest_image_Å": 13.2}, "run_times": ["r²SCAN relaxation in VASP, with core levels and a triplet's single point, 3 runs (168 atoms): 1,705 to 2,142 s each on 16 vCPUs (AMD EPYC, Intel Xeon).", "r²SCAN relaxation of the perfect cell in VASP, with core levels (168 atoms): 1,183 s on 16 vCPUs (AMD EPYC).", "r²SCAN single point in VASP, and its Bader charges in critic2, 4 runs (168 atoms): 760 to 2,211 s each on 16 vCPUs (AMD EPYC, Intel Xeon).", "r²SCAN single points without a core hole and with each, in VASP, from a semilocal warm-up, 4 runs (168 atoms): 2,516 to 5,197 s each on 16 vCPUs (AMD EPYC).", "HSE06 single point without a core hole, in VASP, from a semilocal warm-up, 4 runs (168 atoms): 2,584 to 3,777 s each on 16 vCPUs (AMD EPYC, Intel Xeon).", "HSE06 single point with a core hole, in VASP, from a semilocal warm-up, 9 runs (168 atoms): 2,546 to 4,203 s each on 16 vCPUs (AMD EPYC, Intel Xeon).", "PBEsol single points without a core hole and with each, in VASP, from a semilocal warm-up, 4 runs (168 atoms): 452 to 3,202 s each on 16 vCPUs (AMD EPYC, Intel Xeon).", "PBEsol single point without a core hole, in VASP, from a semilocal warm-up (168 atoms): 293 s on 16 vCPUs (AMD EPYC)."]}